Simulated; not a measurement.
{"material": "amorphous SiO₂/largely crystalline HfO₂ with an oxide layer of 75% Zr and 25% Sc", "family": "dipole layers between amorphous silica and largely crystalline hafnia", "design": {"dopant": "Zr", "codopant": "Sc", "share": 25}, "added_cations_1e14_per_cm2": {"Sc": 1.81, "Zr": 5.44}, "method": "Learned potentials made this structure. NEP89 quenched the two films, and PET-MAD relaxed them, and then, with every mass set to 25 u, melted the middle of the stack at 5000 K, held it at 3200 K for 4.5 ps, cooled it to 1400 K in 9 ps and then to 100 K, and relaxed it. r²SCAN at 500 eV (PAW, Γ point, dipole correction) then relaxed it for up to 12 steps, towards 0.12 eV/Å. Atoms tagged 0 stayed where the potentials put them, and those tagged 2 moved as one body. The undoped stacks' and crystalline oxides' values were calculated beforehand in the DFT code, with the same PAW files. A threshold shift is the vacuum step of a blank, which is the same stack with a layer of HfO₂, less this stack's.", "check_against_measurements": "This method missed its check: for six elements, differences between mean shifts were 0.32 V off, where 0.25 was allowed and predicting no change gives 0.44. That supports a large change's direction, and not its size. The other quantities are unchecked. Measured with Sc alone, in other stacks: −0.05 V for a whole film of its oxide, with fixed charge taken out (Adachi et al., ECS Transactions 11(4), 157, 2007). No measured shift was compared for Zr.", "limits": "There is no silicon channel, gate metal or fixed charge, and the layer was put at the interface by hand. The potentials have no explicit long-range electrostatics. PET-MAD's energies favour large dipoles more than r²SCAN's do, so it probably exaggerates differences between layers. The slab's free faces can set its gap. The melt's height is fixed by an assumed volume for each oxide, which the added thickness mostly repeats.", "note": "This is one small glass. Its step scatters from glass to glass by 0.6 to 1.2 V, depending on the layer, so only the mean of many is a prediction. A state's shares are as the DFT code divides it among the atoms, and another division would give other shares.", "zero_of_the_shifts": "The blank only adds HfO₂ to HfO₂, which should shift nothing, yet its vacuum step lies 0.26 ± 0.05 V from that of the stack with no layer, for an unknown cause. So the zero of these shifts is unsure by about that much, and those from the blank were mostly more negative than the measured ones. This layer's mean shift is negative from the blank and positive from the stack with no layer, so the calculation doesn't show which way it moves a threshold.", "threshold_shift_of_all_cells_V": {"mean": -0.095, "standard_error": 0.066, "cells": 127, "mean_from_the_stack_with_no_layer": 0.167}, "r2SCAN": {"vacuum_step_hafnia_less_silica_eV": -1.607, "slab_gap_eV": 3.968, "highest_filled_state_shares": {"O": 0.95, "Si": 0.0, "Hf": 0.05, "Sc": 0.0, "Zr": 0.0}, "lowest_empty_state_shares": {"O": 0.35, "Si": 0.01, "Hf": 0.26, "Sc": 0.24, "Zr": 0.14}, "threshold_shift_V": -0.321, "largest_force_left_eV_per_angstrom": 0.11, "dopants": {"Sc": {"effective_coordination_number": 4.97, "oxygen_bond_angstrom": 2.079, "share_of_its_oxygens_on_Si": 0.45, "share_of_its_oxygens_on_Hf": 0.55}, "Zr": {"effective_coordination_number": 4.96, "oxygen_bond_angstrom": 2.06, "share_of_its_oxygens_on_Si": 0.43, "share_of_its_oxygens_on_Hf": 0.48}}, "Si_O_Si_bridges": 40, "oxygens_on_one_Si": 16, "O_O_bonds": 0}, "structure_from_the_learned_potentials": {"cell_angstrom": [10.5, 10.5, 29.0], "elements": "O O O O Si O O Si Si Si O O Si O O O O Si Si O O O O O Si Si O Si O O O O O Si Si Si O Si Si Si Si O O O O O O Si O O O O O O O O O O Si Si Si O O Si O O Si O O O Si O O O O O Hf O O Hf O O O O Hf O O O O O O O Hf O Hf O Hf O O Hf O O Hf Hf Hf Hf O Hf Hf O O Hf O O Hf O O O O O O Hf Hf O Hf O O O O O Hf Hf Hf O O Hf O Hf O O Hf O O O O Sc O O Sc Zr O Zr O O Zr O O Zr Zr O O O O O O Zr O", "tags": "10110100000110001001000101100101011111111000110110010101111011101001000121111222212212211111221112221112111221121212212121112112121222221221122211111111111111111111111", "positions_angstrom": [[0.615, 5.382, 10.479], [8.428, 9.501, 7.374], [1.072, 2.827, 9.638], [9.085, 5.543, 13.414], [6.46, 1.243, 5.897], [7.825, 7.8, 14.068], [7.334, 5.438, 5.614], [0.918, 10.482, 6.412], [5.293, 10.36, 8.142], [8.407, 6.592, 6.073], [3.147, 2.494, 5.98], [1.053, 6.444, 13.277], [7.625, 6.199, 13.696], [2.041, 4.934, 5.951], [6.105, 4.55, 7.864], [6.341, 0.931, 7.49], [4.956, 8.007, 10.555], [0.314, 2.493, 8.224], [7.405, 8.448, 8.069], [2.756, 9.258, 9.594], [0.814, 1.424, 7.134], [8.409, 8.034, 5.242], [5.873, 8.886, 7.681], [5.122, 5.158, 10.195], [0.693, 5.272, 6.818], [6.162, 9.098, 10.55], [5.038, 1.204, 12.027], [3.574, 0.929, 6.026], [9.287, 2.164, 8.617], [4.791, 2.698, 9.679], [3.861, 0.274, 7.501], [2.977, 8.644, 12.207], [2.281, 0.068, 5.514], [1.165, 9.295, 9.208], [3.37, 8.195, 10.658], [10.469, 5.709, 14.242], [7.137, 5.662, 15.144], [1.242, 6.534, 9.61], [10.461, 0.181, 11.57], [8.704, 2.287, 10.171], [3.826, 6.034, 16.516], [7.872, 6.982, 7.565], [10.147, 10.115, 5.463], [5.003, 0.852, 5.227], [6.622, 9.413, 12.009], [0.467, 7.942, 9.758], [0.218, 3.897, 7.483], [5.63, 2.295, 11.008], [1.219, 0.748, 12.468], [9.927, 5.966, 6.047], [1.153, 6.205, 8.046], [6.686, 5.931, 12.402], [7.592, 0.254, 5.237], [2.73, 6.766, 10.23], [3.555, 4.084, 7.991], [5.484, 10.382, 9.743], [4.125, 5.817, 12.692], [7.121, 2.196, 10.389], [0.39, 3.833, 10.765], [6.264, 4.364, 6.232], [5.345, 5.188, 11.825], [0.502, 10.474, 10.046], [9.269, 3.716, 10.675], [4.898, 4.13, 8.905], [9.277, 1.244, 11.269], [6.743, 2.852, 5.783], [3.355, 4.049, 6.365], [2.468, 6.262, 15.612], [0.94, 9.397, 7.616], [4.732, 4.597, 5.677], [8.635, 9.6, 5.765], [7.426, 8.538, 9.678], [4.598, 9.49, 21.957], [9.617, 2.011, 14.257], [1.383, 0.624, 15.157], [0.877, 3.75, 19.471], [9.596, 3.858, 18.282], [7.367, 0.744, 23.717], [2.069, 9.489, 21.751], [0.827, 2.491, 23.339], [7.366, 7.746, 23.728], [7.979, 8.02, 17.908], [7.366, 4.239, 23.723], [4.923, 4.245, 23.765], [8.215, 1.564, 15.444], [4.923, 7.739, 23.768], [4.602, 2.493, 21.952], [2.015, 1.887, 17.714], [8.752, 4.401, 20.026], [8.83, 7.509, 20.198], [3.242, 4.55, 20.123], [5.898, 0.774, 20.178], [6.072, 2.491, 23.346], [9.845, 9.49, 21.96], [6.531, 9.566, 19.559], [8.34, 5.278, 17.595], [6.244, 2.66, 19.663], [4.925, 0.743, 23.768], [7.318, 5.999, 21.768], [6.07, 9.49, 23.349], [0.38, 5.564, 17.907], [0.946, 7.705, 19.221], [2.684, 2.521, 19.446], [0.821, 5.991, 23.342], [4.682, 6.092, 19.601], [4.263, 9.304, 16.402], [5.9, 5.894, 18.021], [3.484, 7.741, 22.237], [6.066, 5.992, 23.349], [3.117, 0.654, 20.112], [4.566, 0.154, 14.869], [8.731, 7.743, 22.25], [7.361, 2.968, 18.012], [7.316, 9.492, 21.764], [7.567, 6.08, 19.418], [4.601, 5.993, 21.949], [10.179, 4.245, 23.77], [6.038, 4.648, 20.141], [2.12, 7.744, 23.715], [2.606, 9.339, 17.538], [9.847, 5.994, 21.956], [1.559, 5.682, 19.595], [9.62, 8.878, 18.985], [3.142, 2.069, 13.889], [3.487, 4.242, 22.234], [8.372, 10.331, 19.445], [8.413, 10.02, 15.515], [2.073, 2.494, 21.751], [3.374, 7.666, 20.147], [2.12, 4.238, 23.708], [6.553, 4.494, 16.652], [3.488, 0.741, 22.234], [8.734, 4.243, 22.249], [10.18, 0.742, 23.768], [9.849, 2.495, 21.956], [0.825, 9.489, 23.341], [5.555, 9.703, 17.797], [8.737, 0.742, 22.246], [2.12, 0.739, 23.705], [10.327, 8.872, 17.002], [2.304, 9.368, 19.569], [2.07, 5.998, 21.755], [10.178, 7.739, 23.773], [7.322, 2.497, 21.762], [4.668, 7.386, 16.139], [1.108, 7.174, 16.948], [9.784, 9.501, 12.401], [6.067, 7.541, 19.965], [8.026, 9.723, 13.249], [0.743, 0.609, 17.072], [2.744, 8.774, 14.779], [1.027, 2.584, 13.924], [4.57, 4.671, 16.168], [9.729, 2.017, 17.095], [8.603, 8.096, 16.036], [0.98, 3.478, 12.2], [7.089, 0.964, 13.841], [5.27, 1.895, 13.949], [2.7, 10.484, 13.695], [5.574, 3.561, 12.166], [6.555, 2.833, 15.391], [3.109, 6.129, 18.046], [4.516, 2.758, 18.783], [10.158, 6.786, 15.482], [0.591, 10.352, 19.086], [2.838, 7.041, 13.637], [0.55, 4.326, 14.832]]}, "structure_after_r2SCAN": {"cell_angstrom": [10.5, 10.5, 29.0], "elements": "O O O O Si O O Si Si Si O O Si O O O O Si Si O O O O O Si Si O Si O O O O O Si Si Si O Si Si Si Si O O O O O O Si O O O O O O O O O O Si Si Si O O Si O O Si O O O Si O O O O O Hf O O Hf O O O O Hf O O O O O O O Hf O Hf O Hf O O Hf O O Hf Hf Hf Hf O Hf Hf O O Hf O O Hf O O O O O O Hf Hf O Hf O O O O O Hf Hf Hf O O Hf O Hf O O Hf O O O O Sc O O Sc Zr O Zr O O Zr O O Zr Zr O O O O O O Zr O", "tags": "10110100000110001001000101100101011111111000110110010101111011101001000121111222212212211111221112221112111221121212212121112112121222221221122211111111111111111111111", "positions_angstrom": [[0.499, 5.327, 10.426], [8.428, 9.501, 7.374], [1.083, 2.799, 9.632], [9.288, 5.483, 13.218], [6.46, 1.243, 5.897], [7.99, 7.68, 13.984], [7.334, 5.438, 5.614], [0.918, 10.482, 6.412], [5.293, 10.36, 8.142], [8.407, 6.592, 6.073], [3.147, 2.494, 5.98], [1.246, 6.229, 13.108], [7.824, 6.102, 13.506], [2.041, 4.934, 5.951], [6.105, 4.55, 7.864], [6.341, 0.931, 7.49], [4.985, 7.906, 10.417], [0.314, 2.493, 8.224], [7.405, 8.448, 8.069], [2.791, 9.134, 9.479], [0.814, 1.424, 7.134], [8.409, 8.034, 5.242], [5.873, 8.886, 7.681], [5.164, 5.147, 10.164], [0.693, 5.272, 6.818], [6.156, 9.035, 10.524], [5.101, 1.149, 11.965], [3.574, 0.929, 6.026], [9.287, 2.164, 8.617], [4.793, 2.684, 9.657], [3.861, 0.274, 7.501], [3.062, 8.603, 12.089], [2.281, 0.068, 5.514], [1.189, 9.24, 9.182], [3.404, 8.098, 10.554], [10.645, 5.576, 14.103], [7.305, 5.442, 14.877], [1.198, 6.483, 9.622], [10.506, 0.087, 11.526], [8.722, 2.178, 10.174], [4.054, 5.759, 16.18], [7.872, 6.982, 7.565], [10.147, 10.115, 5.463], [5.003, 0.852, 5.227], [6.564, 9.259, 12.02], [0.47, 7.915, 9.772], [0.218, 3.897, 7.483], [5.67, 2.253, 10.948], [1.254, 0.72, 12.379], [9.927, 5.966, 6.047], [1.153, 6.205, 8.046], [6.889, 5.88, 12.203], [7.592, 0.254, 5.237], [2.694, 6.665, 10.262], [3.555, 4.084, 7.991], [5.476, 10.341, 9.747], [4.341, 5.756, 12.658], [7.135, 2.12, 10.304], [0.412, 3.776, 10.787], [6.264, 4.364, 6.232], [5.514, 5.125, 11.757], [0.585, 10.447, 10.014], [9.306, 3.536, 10.814], [4.898, 4.13, 8.905], [9.21, 1.022, 11.214], [6.743, 2.852, 5.783], [3.355, 4.049, 6.365], [2.649, 6.0, 15.378], [0.94, 9.397, 7.616], [4.732, 4.597, 5.677], [8.635, 9.6, 5.765], [7.46, 8.548, 9.675], [5.024, 9.072, 21.617], [9.663, 1.933, 14.189], [1.418, 0.4, 14.952], [1.378, 3.454, 19.048], [10.094, 3.642, 17.925], [7.793, 0.326, 23.377], [2.495, 9.07, 21.411], [1.253, 2.073, 22.999], [7.793, 7.328, 23.389], [8.272, 7.969, 17.789], [7.793, 3.821, 23.383], [5.35, 3.826, 23.426], [8.312, 1.432, 15.426], [5.35, 7.32, 23.428], [5.029, 2.075, 21.612], [2.521, 1.465, 17.389], [9.164, 3.969, 19.672], [9.273, 7.107, 19.883], [3.703, 4.18, 19.78], [6.343, 0.401, 19.762], [6.498, 2.073, 23.006], [10.272, 9.072, 21.62], [6.973, 9.145, 19.247], [8.653, 4.961, 17.31], [6.756, 2.248, 19.242], [5.351, 0.325, 23.428], [7.744, 5.581, 21.428], [6.497, 9.072, 23.009], [0.714, 5.399, 17.679], [1.35, 7.432, 18.998], [3.173, 2.158, 19.086], [1.248, 5.573, 23.002], [5.086, 5.74, 19.262], [4.506, 9.006, 16.125], [6.261, 5.763, 17.681], [3.91, 7.323, 21.897], [6.493, 5.574, 23.009], [3.604, 0.293, 19.787], [4.633, -0.038, 14.714], [9.157, 7.324, 21.91], [7.731, 2.488, 17.452], [7.743, 9.074, 21.424], [7.962, 5.723, 19.133], [5.027, 5.575, 21.609], [10.605, 3.827, 23.43], [6.5, 4.268, 19.667], [2.546, 7.326, 23.375], [2.862, 8.902, 17.248], [10.273, 5.576, 21.616], [2.01, 5.393, 19.277], [10.062, 8.652, 18.876], [3.203, 1.912, 13.838], [3.913, 3.824, 21.894], [8.836, 10.106, 19.385], [8.656, 9.896, 15.432], [2.5, 2.075, 21.411], [3.772, 7.266, 19.826], [2.546, 3.82, 23.368], [6.817, 4.294, 16.366], [3.915, 0.323, 21.894], [9.161, 3.825, 21.909], [10.606, 0.324, 23.428], [10.276, 2.077, 21.616], [1.252, 9.07, 23.001], [5.769, 9.252, 17.586], [9.163, 0.324, 21.906], [2.546, 0.321, 23.365], [10.624, 8.724, 16.872], [2.76, 9.031, 19.279], [2.497, 5.579, 21.415], [10.604, 7.321, 23.433], [7.748, 2.079, 21.422], [4.866, 7.103, 15.699], [1.434, 7.058, 16.725], [9.904, 9.369, 12.36], [6.478, 7.164, 19.758], [8.094, 9.602, 13.132], [1.042, 0.328, 16.898], [2.83, 8.607, 14.647], [1.096, 2.442, 13.855], [4.808, 4.395, 15.91], [10.186, 1.809, 16.92], [8.873, 8.014, 15.893], [1.107, 3.463, 12.184], [7.134, 0.709, 13.891], [5.338, 1.746, 13.881], [2.775, 10.337, 13.558], [5.7, 3.505, 12.096], [6.681, 2.714, 15.108], [3.467, 5.842, 17.751], [5.004, 2.386, 18.42], [10.402, 6.708, 15.307], [1.056, 10.078, 18.94], [2.984, 6.934, 13.474], [0.596, 4.188, 14.799]]}, "run_times": ["melt and quench of 2 cells with the learned potential PET-MAD, 64 runs (167 atoms): 2,352 to 5,204 s each on 4 vCPUs (AMD EPYC, Intel Xeon).", "r²SCAN relaxation, 128 runs (167 atoms): 99 to 1,208 s each on 16 vCPUs (AMD EPYC, Intel Xeon).", "HSE06 single point, 4 runs (167 atoms): 460 to 646 s each on 16 vCPUs (AMD EPYC)."]}